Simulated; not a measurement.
{"formula": "TlCuMnTe2", "space_group": "I-4m2", "property": "orbital make-up of the electronic states", "method": {"name": "r²SCAN+rVV10, with Löwdin's projections of the states", "program": "our DFT code", "known_error": "In our tests on 61 crystals, our DFT code and VASP agreed within 0.05 eV on a centre and 1 point on a share nine times in ten, but another choice of orbitals often changes a share by 10 to 60% of itself, and typically moves a centre by 0.1 eV, or by 0.3 for an early metal's d and 0.7 for a metal's p."}, "notes": ["Our DFT code projects the states on free atoms' orbitals, made orthogonal by Löwdin's method, and our own script averages over energy, so counts and shares are approximate.", "A shell's centre is the mean energy of the middle 80% of its filled states, over all its element's atoms, and its marks are the means around their 10% and 90% points. Its count includes its share of the bonds, so a formally empty shell has one too.", "Energies are from the valence-band top, and states are counted down to −12 eV, or −17 for Tl 6s, Tl 6p, Te 5s and Te 5p. A shell may have gaps between its marks, so its centre is a mean and needn't be a level. Weight in a distant band can pull a mark far out, and the centre too.", "The shares of the highest filled and the lowest empty state are means over any states that are degenerate with them. Those within 0.3 eV can differ, since a flatter band nearby can outweigh that state.", "The rest of the states lies in shells that aren't named, such as most elements' outer s, or in no orbital, as between the atoms. Most metals' empty p shells aren't projected on, so their neighbours' counts and shares take in part of that weight.", "These states are calculated without spin–orbit coupling, which would split Te 5p and Tl 6p, and could mix or swap the make-up of the band edges.", "The remaining notes are on the crystal's structure and ground state.", "The ground state's two gaps alone don't show whether spin–orbit coupling has inverted the bands.", "Without a U, the gap in r²SCAN+rVV10 of a compound with moments on an open d shell can be several times too narrow.", "With spin–orbit coupling a gap in r²SCAN+rVV10 is usually too narrow, unless the bands are inverted, so it needn't be nearer the real one than the gap without.", "r²SCAN+rVV10 can choose the wrong magnetic order, or give one to a crystal that really has none."], "values": {"filled_shells": {"Tl 6s": {"electrons_per_atom": 1.9, "centre_eV": -5.5, "lower_mark_eV": -6.7, "upper_mark_eV": -2.5}, "Tl 6p": {"electrons_per_atom": 1.0, "centre_eV": null, "lower_mark_eV": null, "upper_mark_eV": -1.0}, "Cu 3d": {"electrons_per_atom": 9.8, "centre_eV": -2.33, "lower_mark_eV": -3.4, "upper_mark_eV": -1.2}, "Mn 3d": {"electrons_per_atom": 5.5, "centre_eV": -3.08, "lower_mark_eV": -4.3, "upper_mark_eV": -1.1}, "Te 5s": {"electrons_per_atom": 1.8, "centre_eV": -11.49, "lower_mark_eV": -12.1, "upper_mark_eV": -7.8}, "Te 5p": {"electrons_per_atom": 4.7, "centre_eV": -2.94, "lower_mark_eV": -5.3, "upper_mark_eV": -0.7}}, "shares_within_0.3_eV_of_the_valence_band_top_percent": {"Te 5p": 58, "Cu 3d": 21, "Mn 3d": 15, "Tl 6p": 2, "Tl 6s": 1, "the rest": 4}, "shares_within_0.3_eV_of_the_conduction_band_bottom_percent": {"Tl 6p": 53, "Mn 3d": 14, "Te 5p": 7, "Cu 3d": 4, "the rest": 22}, "shares_of_the_highest_filled_state_percent": {"Te 5p": 71, "Cu 3d": 20, "Mn 3d": 7, "the rest": 2}, "shares_of_the_lowest_empty_state_percent": {"Tl 6p": 56, "Mn 3d": 10, "Cu 3d": 5, "Te 5p": 2, "the rest": 26}}, "structure": {"cell": {"a": 4.2, "c": 14.851}, "sites": [["Tl", "2a", 0, 0, 0], ["Cu", "2c", 0, 0.5, 0.25], ["Mn", "2d", 0, 0.5, 0.75], ["Te", "4e", 0, 0, 0.3624]], "relaxed_in": "r²SCAN+rVV10", "starting_structure": "a calculated one, made by putting other elements into a structure from the Materials Project or the Crystallography Open Database and relaxing it with the learned potential PET-OMat"}, "ground_state": {"method": "r²SCAN+rVV10", "program": "our DFT code", "energy_above_hull_meV_per_atom": 0, "magnetic_order": "antiferromagnetic"}, "notes_on_the_results": {"notes": ["Part of Tl 6p lies far down, among the s bands, which pull its lower mark down to −11.7 eV, and can pull its centre too, which comes out at −4.69 eV, so neither is given as a value."]}, "run_times": {"this_property": ["Our DFT code, r²SCAN+rVV10 single point with density of states (10 atoms, 180 k-points, 10×10×10 k-mesh for the density of states, spin-polarised): 68 s on 16 vCPUs (AMD EPYC)."]}}